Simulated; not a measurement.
{"formula": "HgIr(PO4)2", "space_group": "C2/m", "property": "electric field gradients and quadrupole couplings", "method": {"name": "r²SCAN", "program": "dft", "known_error": "These runs use the DFT code's usual PAW data, as the ground state did."}, "notes": ["The gradients are for atoms at rest. Vzz is the tensor's principal value of largest size. A coupling is the size of eQVzz/h, for the isotope's tabulated quadrupole moment Q (Stone, IAEA, INDC(NDS)-0833, 2021). A site's number counts its element's sites in the structure's order.", "Spin–orbit coupling is left out, which can move the gradients at and beside Hg and Ir. In our tests it moved some heavy elements' by next to nothing, and Bi's in Bi₂Se₃ by over half.", "We haven't compared a gradient at Hg with measurement, so the known error doesn't cover it.", "The gradients are those of the magnetic state, whose order, uneven filling of the orbitals or slight distortion can give a site a gradient or an asymmetry that the structure's symmetry forbids. Where it makes a site's atoms differ, the largest is given. An NQR line leaves out the hyperfine field of that order, which would split it.", "The gradient at Ir depends on how its open d shell is filled, which spin–orbit coupling, left out here, can change. In our tests on four salts of Fe with nearly degenerate d orbitals, the splittings were mostly 1.6 to 3 times too large.", "The remaining notes are on the crystal's structure and ground state.", "Without a U, r²SCAN can turn an insulating oxide or halide with moments into a metal.", "The magnetic orders were compared without spin–orbit coupling, which is strong on Ir, and can change which is lowest.", "r²SCAN can give a metal moments that are too large, or that the real one lacks, and can choose the wrong order."], "caution": "Some of these results are doubtful; see the notes after them.", "structure": {"cell": {"a": 8.133, "b": 5.247, "c": 7.37, "beta": 96.37}, "sites": [["Hg", "2a", 0, 0, 0], ["Ir", "2c", 0, 0, 0.5], ["P", "4i", 0.3371, 0, 0.2939], ["O", "4i", 0.2351, 0, 0.4547], ["O", "4i", 0.2452, 0, 0.102], ["O", "8j", 0.0485, 0.2611, 0.6951]], "relaxed_in": "r²SCAN", "starting_structure": "a calculated one from the Alexandria database"}, "values": {"sites": {"Hg": {"Vzz_1e21_V_per_m2": -49.0, "asymmetry": 0.35, "Vzz_axis": "towards a neighbouring O", "isotope": "201Hg", "quadrupole_coupling_size_MHz": 458, "highest_NQR_line_MHz": 234}, "Ir": {"Vzz_1e21_V_per_m2": -18.9, "asymmetry": 0.15, "isotope": "191Ir", "quadrupole_coupling_size_MHz": 372, "highest_NQR_line_MHz": 187}, "P": {"Vzz_1e21_V_per_m2": -0.89, "asymmetry": 0.07}, "O1": {"Vzz_1e21_V_per_m2": 12.2, "asymmetry": 0.34, "isotope": "17O", "quadrupole_coupling_size_MHz": 7.55, "highest_NQR_line_MHz": 2.22}, "O2": {"Vzz_1e21_V_per_m2": 12.0, "asymmetry": 0.57, "isotope": "17O", "quadrupole_coupling_size_MHz": 7.4, "highest_NQR_line_MHz": 2.1}, "O3": {"Vzz_1e21_V_per_m2": 11.0, "asymmetry": 0.52, "isotope": "17O", "quadrupole_coupling_size_MHz": 6.81, "highest_NQR_line_MHz": 1.95}}}, "ground_state": {"method": "r²SCAN", "program": "dft", "energy_above_hull_meV_per_atom": 28, "magnetic_order": "ferromagnetic", "kind_of_order_is_decided_in_this_method": false}, "notes_on_the_results": {"notes": ["The gradient at Ir is less sure than the known error says.", "At Ir, P, O1, O2 and O3, a coarser mesh of k-points may change the gradient by up to a quarter, or by 0.04 × 10²¹ V/m² where it is small.", "The remaining notes are on the crystal's structure and ground state.", "The magnetic order is undecided, since the lowest states are too close to rank with confidence.", "The ground state's Fermi level lies about 0.4 eV below a gap of about 1.6 eV, with 1 hole between them for every 12 atoms.", "We don't give the band gap with spin–orbit coupling, which is in doubt."]}, "run_times": {"this_property": ["r²SCAN single point with electric field gradients (12 atoms, 1,183 k-points, spin-polarised): 36 s on 16 vCPUs (Intel Xeon).", "r²SCAN single point with electric field gradients on a coarser k-mesh as a check (12 atoms, 588 k-points, spin-polarised): 2.4 min on 4 vCPUs (Intel Xeon).", "Together these used 19 vCPU-minutes."]}}